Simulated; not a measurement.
{"formula": "BiMn2O2(AsO4)", "space_group": "Pnma", "property": "electronic permittivity and Born charges", "method": {"name": "HSE06 perturbation theory, with the ions held, on the structure from r²SCAN+U (U = 1.7 eV on Mn), in its magnetic order", "program": "dft", "known_error": "In our tests of HSE06 on 15 magnetic insulators, beside four in which it gave no value or didn't finish, the electronic permittivity was typically 6% from the measured one, and no crystal's mean error was much over 10%, except in two compounds of Eu, whose values were 20 and 51% too high."}, "notes": ["The indices and the reflectance, at normal incidence, hold well below the gap and above the vibrations, and the polarisability is by Clausius and Mossotti's relation. A single permittivity is a mean over directions, and the single index and the reflectance follow from the mean electronic permittivity. The principal indices are listed lowest first, and the birefringence is their spread.", "Tensors have x along a and y in the plane of a and b, and a Born tensor is that of the atom at its site's listed position, with a row for each direction of the field. An element's sites are numbered in the structure's order.", "The values leave out spin–orbit coupling.", "The remaining notes are on the crystal's structure and ground state.", "In our tests on oxides, the gap in r²SCAN with a U missed measured ones by 0.5 eV on average, and was about as often too wide as too narrow.", "With spin–orbit coupling a gap in r²SCAN+U is usually too narrow, so it needn't be nearer the real one than the gap without.", "r²SCAN+U can choose the wrong magnetic order, or give one to a crystal that really has none."], "caution": "Some of these results are doubtful; see the notes after them.", "structure": {"cell": {"a": 12.355, "b": 5.5, "c": 8.226}, "sites": [["Bi", "4c", 0.0911, 0.25, 0.0165], ["Mn", "4c", 0.3984, 0.25, 0.1929], ["Mn", "4c", 0.4084, 0.25, 0.7926], ["As", "4c", 0.1975, 0.25, 0.4659], ["O", "4c", 0.2373, 0.25, 0.2694], ["O", "4c", 0.306, 0.25, 0.5881], ["O", "8d", 0.0074, 0.5041, 0.8349], ["O", "8d", 0.1212, 0.503, 0.4923]], "relaxed_in": "r²SCAN+U (U = 1.7 eV on Mn)", "starting_structure": "a calculated one from the Materials Cloud three-dimensional crystals database, as copied in the data set Massive Atomic Diversity"}, "values": {"electronic_permittivity": 3.76, "refractive_index": 1.94, "principal_refractive_indices": [1.884, 1.928, 2.005], "birefringence": 0.121, "reflectance_below_the_gap": 0.102, "electronic_polarisability_Å3_per_formula_unit": 16.0, "electronic_permittivity_tensor": [[3.55, 0, 0], [0, 4.02, 0], [0, 0, 3.72]], "born_charges_e": [{"site": "Bi", "mean": 3.65, "tensor": [[2.95, 0, 0.71], [0, 4.86, 0], [0.59, 0, 3.15]]}, {"site": "Mn1", "mean": 2.45, "tensor": [[2.36, 0, 0.58], [0, 2.25, 0], [0.49, 0, 2.73]]}, {"site": "Mn2", "mean": 2.46, "tensor": [[1.99, 0, -0.37], [0, 2.52, 0], [-0.4, 0, 2.88]]}, {"site": "As", "mean": 3.58, "tensor": [[3.59, 0, 0.38], [0, 3.8, 0], [0.08, 0, 3.36]]}, {"site": "O1", "mean": -1.89, "tensor": [[-1.99, 0, -0.15], [0, -1.19, 0], [0.06, 0, -2.5]]}, {"site": "O2", "mean": -1.92, "tensor": [[-2.17, 0, -0.71], [0, -1.74, 0], [-0.7, 0, -1.84]]}, {"site": "O3", "mean": -2.22, "tensor": [[-1.78, 0.22, -0.05], [0.85, -2.85, 0.08], [-0.02, 0.18, -2.04]]}, {"site": "O4", "mean": -1.94, "tensor": [[-1.58, 0.52, 0.02], [0.57, -2.4, -0.11], [0.06, -0.16, -1.85]]}]}, "ground_state": {"method": "r²SCAN+U", "program": "dft", "energy_above_hull_meV_per_atom": 4, "magnetic_order": "antiferromagnetic"}, "notes_on_the_results": {"notes": ["The structure's stability wasn't tested in HSE06. In r²SCAN+U a vibration at Γ is imaginary, at 36i cm⁻¹.", "The remaining notes are on the crystal's structure and ground state.", "The ground state's band edges weren't searched for again with spin–orbit coupling, so its gap with that may be too wide."]}, "run_times": {"this_property": ["HSE06 single point (40 atoms, 12 k-points, spin-polarised): 75 s on 16 vCPUs (AMD EPYC).", "HSE06 DFPT permittivity and Born charges with their ground state (40 atoms, 12 k-points, further k-points of its own for the field's response, spin-polarised): 20 min on 32 vCPUs (AMD EPYC).", "Together these used 11 vCPU-hours."]}}